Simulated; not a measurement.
{"formula": "ZnF2", "space_group": "P4_2/mnm", "property": "the elastic constants, and the bulk, shear and Young's moduli", "method": {"name": "small strains, starting from the crystal as relaxed in vdW-DF3-opt2", "program": "VASP 6.6.1", "run_in": "vdW-DF3-opt2", "as_run": ["VASP strained the relaxed crystal, in vdW-DF3-opt2."], "in_general": "The cell is strained slightly along each independent direction, its atoms are relaxed, and the elastic constants are read from the stresses, in the ground state's own method and magnetic order. The moduli are Hill's means for a dense polycrystal at 0 K. They say how a perfect crystal gives at first, and nothing of when it yields or breaks. Our DFT code, VASP or ABINIT gives the forces and stresses, and our own scripts fit the constants to them. Outside our DFT code they also relax the atoms, and they correct VASP's stress for its cutoff."}, "notes": ["VASP strained the relaxed crystal, in vdW-DF3-opt2."], "caution": "Some of these results are doubtful; see the notes after them.", "structure": {"cell": {"a": 4.732, "c": 3.156}, "sites": [["Zn", "2a", 0, 0, 0], ["F", "4f", 0.3035, 0.3035, 0]], "relaxed_in": "vdW-DF3-opt2", "starting_structure": "a measured one from the Crystallography Open Database"}, "values": {"bulk_modulus_in_GPa": 108, "shear_modulus_in_GPa": 34, "Young's_modulus_in_GPa": 92}, "notes_on_the_results": {"notes": ["Elastic constants in GPa (atoms relaxed under strains of about 1%, x along a and y in the plane of a and b): C₁₁ = 121, C₁₂ = 96.9, C₁₃ = 90.1, C₃₃ = 192, C₄₄ = 34.0, C₆₆ = 80.1.", "A polycrystal, by Hill's mean: bulk modulus 108 GPa, shear modulus 34.1 GPa, Young's modulus 92.5 GPa, Poisson's ratio 0.36. The crystal is so anisotropic that the mean is only a rough guide, since Reuss's and Voigt's bounds put the shear modulus between 28.0 and 40.1 GPa."]}, "run_times": {"this_calculation": ["The learned potential PET-OMat, finite-difference Hessian to precondition DFT's relaxation, 5 runs (6 atoms): 16 to 21 s each on 4 vCPUs (AMD EPYC), summing to 91 s.", "VASP, vdW-DF3-opt2 relaxation in a fixed cell for the elastic constants, 5 runs (6 atoms, 250 k-points): from 38 s (2 steps) to 2.5 min (3 steps) on 16 vCPUs, summing to 7.1 min.", "Together these used 2.0 vCPU-hours."]}}